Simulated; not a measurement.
{"formula": "ZnS2", "space_group": "Pa-3", "property": "electric field gradients and quadrupole couplings", "method": {"name": "r²SCAN", "program": "dft", "known_error": "In our tests on 74 crystals, 83 quadrupole couplings of various elements lay typically 10% from the measured ones, and within 25% four times in five, though small ones can be far off."}, "notes": ["The gradients are for atoms at rest. Vzz is the tensor's principal value of largest size. A coupling is the size of eQVzz/h, for the isotope's tabulated quadrupole moment Q (Stone, IAEA, INDC(NDS)-0833, 2021).", "The remaining notes are on the crystal's structure and ground state.", "The gap in r²SCAN is typically 20 to 30% too narrow, by our tests."], "values": {"sites": {"Zn": {"Vzz_1e21_V_per_m2": 0.41, "asymmetry": 0.0, "Vzz_axis": "along ⟨111⟩", "isotope": "67Zn", "quadrupole_coupling_size_MHz": 1.22, "highest_NQR_line_MHz": 0.367}, "S": {"Vzz_1e21_V_per_m2": 23.3, "asymmetry": 0.0, "isotope": "33S", "quadrupole_coupling_size_MHz": 39.1, "highest_NQR_line_MHz": 19.5}}}, "structure": {"cell": {"a": 5.949}, "sites": [["Zn", "4a", 0, 0, 0], ["S", "8c", 0.3994, 0.3994, 0.3994]], "relaxed_in": "r²SCAN", "starting_structure": "a calculated one from the Materials Project"}, "ground_state": {"method": "r²SCAN", "program": "dft", "energy_above_hull_meV_per_atom": 145, "magnetic_order": "none"}, "notes_on_the_results": {"notes": ["Among the atoms of Zn, Vzz lies along 4 different directions."]}, "run_times": {"this_property": ["r²SCAN single point with electric field gradients (12 atoms, 250 k-points): 8 s on 4 vCPUs (AMD EPYC)."]}}